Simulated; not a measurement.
{"formula": "Sr2GeS4", "space_group": "Pnma", "property": "electric field gradients and quadrupole couplings", "method": {"name": "r²SCAN+rVV10", "program": "dft", "known_error": "In our tests on 74 crystals, 83 quadrupole couplings of various elements lay typically 10% from the measured ones, and within 25% four times in five, though small ones can be far off."}, "notes": ["The gradients are for atoms at rest. Vzz is the tensor's principal value of largest size. A coupling is the size of eQVzz/h, for the isotope's tabulated quadrupole moment Q (Stone, IAEA, INDC(NDS)-0833, 2021). A site's number counts its element's sites in the structure's order.", "The remaining notes are on the crystal's structure and ground state.", "The gap in r²SCAN+rVV10 is typically 20 to 30% too narrow, by our tests."], "caution": "The crystal's structure or ground state is in some doubt; see the notes after the results.", "values": {"sites": {"Sr1": {"Vzz_1e21_V_per_m2": -4.66, "asymmetry": 0.37, "isotope": "87Sr", "quadrupole_coupling_size_MHz": 34.4, "highest_NQR_line_MHz": 5.67}, "Sr2": {"Vzz_1e21_V_per_m2": 4.04, "asymmetry": 0.04, "isotope": "87Sr", "quadrupole_coupling_size_MHz": 29.8, "highest_NQR_line_MHz": 4.97}, "Ge": {"Vzz_1e21_V_per_m2": -1.49, "asymmetry": 0.55, "isotope": "73Ge", "quadrupole_coupling_size_MHz": 7.08, "highest_NQR_line_MHz": 1.15}, "S1": {"Vzz_1e21_V_per_m2": 14.5, "asymmetry": 0.08, "Vzz_axis": "towards a neighbouring Ge", "isotope": "33S", "quadrupole_coupling_size_MHz": 24.3, "highest_NQR_line_MHz": 12.1}, "S2": {"Vzz_1e21_V_per_m2": 15.3, "asymmetry": 0.08, "Vzz_axis": "along c (towards a neighbouring Ge)", "isotope": "33S", "quadrupole_coupling_size_MHz": 25.7, "highest_NQR_line_MHz": 12.8}, "S3": {"Vzz_1e21_V_per_m2": 14.7, "asymmetry": 0.01, "Vzz_axis": "towards a neighbouring Ge", "isotope": "33S", "quadrupole_coupling_size_MHz": 24.7, "highest_NQR_line_MHz": 12.4}}}, "structure": {"cell": {"a": 14.098, "b": 8.725, "c": 6.47}, "sites": [["Sr", "4a", 0, 0, 0], ["Sr", "4c", 0.223, 0.25, 0.4736], ["Ge", "4c", 0.4042, 0.25, 0.9071], ["S", "4c", 0.051, 0.25, 0.7221], ["S", "4c", 0.4089, 0.25, 0.247], ["S", "8d", 0.1706, 0.5491, 0.2709]], "relaxed_in": "r²SCAN+rVV10", "starting_structure": "a calculated one from the Open Quantum Materials Database"}, "ground_state": {"method": "r²SCAN+rVV10", "program": "dft", "energy_above_hull_meV_per_atom": 23, "magnetic_order": "none"}, "notes_on_the_results": {"notes": ["By Löwdin's projections, S1's p orbital along the axis of Vzz holds 1.33 electrons, and the two across it 1.71 each on average; S2's p orbital along the axis of Vzz holds 1.30 electrons, and the two across it 1.73 each on average; S3's p orbital along the axis of Vzz holds 1.31 electrons, and the two across it 1.71 each on average. These counts move charge from anions to cations, so they compare only between sites with like neighbours, and to about 0.03 electron. In our tests such counts followed large changes of a gradient, but not always those of about 10%.", "The remaining notes are on the crystal's structure and ground state.", "The crystal lies 23 meV per atom above another structure of this formula, one from the Materials Project in space group P2_1/m."]}, "run_times": {"this_property": ["r²SCAN+rVV10 single point with electric field gradients (28 atoms, 48 k-points): 21 s on 16 vCPUs (AMD EPYC).", "r²SCAN+rVV10 single point (28 atoms, 48 k-points): 24 s on 16 vCPUs (AMD EPYC).", "Together these used 12 vCPU-minutes."]}}